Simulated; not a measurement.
{"formula": "Ra2AmNbO6", "space_group": "Fm-3m", "property": "refractive index and optical absorption", "method": {"name": "r²SCAN by independent particles, moved to HSE06's gap, without excitons, local fields, phonons or spin–orbit coupling", "program": "dft", "known_error": "We have no test on magnets, and in our tests on 54 other crystals with direct gaps over 1.2 eV, it missed the refractive index measured below the gap by 3% on average."}, "notes": ["Spin–orbit coupling, which is left out, splits a partly filled f shell, and may change the gap and this spectrum markedly.", "The onsets share the error of HSE06's gap. We have no test on such magnets, and in our tests on four magnetic dioxides of actinides HSE06 missed the measured gap by 0.3 eV on average.", "Coordinates of k are in the reciprocal axes of the conventional cell.", "The remaining notes are on the crystal's structure and ground state.", "Nearly all the compounds of Am and Ra from which the hull is built are copies of like elements' compounds, so a missing competing phase is likelier than usual.", "A partly filled 5f shell has several states in r²SCAN, and a calculation can end in one that is up to 0.1 eV per atom above the lowest, with another gap and another ranking of the magnetic orders. In our tests against measurement, r²SCAN bound trivalent americium too weakly, by about 0.8 eV for each Am atom, and tetravalent by 0.4. So it can make americium divalent where it really isn't.", "The ground state's moments on americium are the spins alone, without the orbital moments that spin–orbit coupling brings. In trivalent americium, the usual kind, the orbital moment cancels the spin, so americium may really have no moment.", "r²SCAN puts the filled 5f levels of americium too high and the empty ones too low, so the real gap may be much wider than r²SCAN's, as it was by 1.5 to 2 eV in our tests of three dioxides.", "r²SCAN can choose the wrong magnetic order, or give one to a crystal that really has none."], "caution": "Some of these results are doubtful; see the notes after them.", "structure": {"cell": {"a": 8.662}, "sites": [["Ra", "8c", 0.25, 0.25, 0.25], ["Am", "4a", 0, 0, 0], ["Nb", "4b", 0.5, 0.5, 0.5], ["O", "24e", 0.2685, 0, 0]], "relaxed_in": "r²SCAN", "starting_structure": "a guess, made by putting other elements into another crystal's structure, with its cell estimated from like compounds, by learned potentials and a fit to DFT's volumes"}, "values": {"refractive_index_at_long_wavelengths": 2.1, "electronic_permittivity": 4.42, "refractive_index_at_589_nm": 2.17, "abbe_number": null, "onset_of_direct_absorption_at_1_per_μm_eV": 2.71, "onset_above_band_gap_eV": 0.21, "onset_of_direct_absorption_at_10_per_μm_eV": 3.31, "direct_absorption_at_589_nm_per_μm": 0, "efficiency_of_an_ideal_solar_cell_0.5_μm_thick_by_direct_absorption_percent": 6.0}, "ground_state": {"method": "r²SCAN", "program": "dft", "energy_above_hull_meV_per_atom": 0, "magnetic_order": "ferromagnetic", "kind_of_order_is_decided_in_this_method": false}, "notes_on_the_results": {"notes": ["Every transition is moved up by 2.18 eV, which makes the least direct gap 2.57 eV, as in HSE06. The band gap in HSE06 is 2.50 eV, and without phonons nothing is absorbed between the two.", "The transition across r²SCAN's least direct gap, at a point near k = (0.53, 0, 0), is forbidden or nearly so: its Kane energy 2|p|²/m is under 0.01 eV. No transition at that point up to 3.0 eV higher has a mean Kane energy of 1 eV.", "Some polarisation reaches 1 per μm at 2.66 eV, and each has done so by 2.87 eV. But they don't all reach it at once until 3.17 eV.", "Up to 10 eV, the mean ε₂, smoothed by 0.1 eV, has 5 peaks, of which the lowest in energy and the most prominent are 1.4 at 3.4 eV, 1.8 at 4.6 eV, 1.1 at 5.6 eV and 7.2 at 7.4 eV.", "The mean index rises by 0.0836 from 656 to 486 nm, for an Abbe number of 14.1, which doesn't count, since the crystal absorbs at or near those wavelengths.", "Sunlight (AM1.5G) offers 6.2 mA/cm² above the band gap of 2.50 eV, of which a film 500 nm thick on a mirror, with no reflection at its front, absorbs 3.0 by direct transitions. With only the radiative loss of a perfect absorber with that gap, a film's efficiency would be 6.0%. That is as uncertain as the absorption near the edge.", "The shift exceeds the gap that it corrects, so the strength of the absorption near the edge is uncertain. Where that absorption is strong, the index is uncertain too, even at long wavelengths. In a magnet one shift for all transitions is crude, and those within an ion's own shell, which colour many such crystals, are missing. Its magnetic order, with its orbitals, has less symmetry than the given structure, and so adds to any difference between polarisations. Domains, or warmth, would average that part out. With Am, spin–orbit coupling could lower the edge by anything from almost nothing to about 1.2 eV, and no value from this spectrum is corrected for that. If p, d or f levels of Am form a band edge, spin–orbit coupling mixes them, which can brighten a weak or forbidden transition, though not one that parity forbids, and can shrink the spread between polarisations. r²SCAN misplaces the f levels of Am, so the transitions from or to them are unreliable.", "The order of its spins splits polarisations that the given structure makes alike, so the spread of the onsets is unsure, and the birefringence may owe something to that order.", "The remaining notes are on the crystal's structure and ground state.", "The magnetic order is undecided, since the lowest states are too close to rank with confidence.", "A distortion to a lower symmetry strains the crystal by up to 1.3% and shifts atoms by up to 0.03 Å, which is averaged out in the structure that is given."]}, "run_times": {"this_property": ["HSE06 single point with band energies, 2 runs (10 atoms, 75 k-points, bands at 6 k-points, spin-polarised): 7.3 to 9.8 min each on 16 vCPUs (Intel Xeon).", "PBEsol+U single point, 2 runs (10 atoms, 16 k-points, spin-polarised): 11 to 14 s each on 4 vCPUs (Intel Xeon).", "PBEsol+U search for the lowest filling of the orbitals (10 atoms, 16 k-points, spin-polarised, light settings): 73 s on 4 vCPUs (Intel Xeon).", "r²SCAN single point with independent-particle optics, 2 runs (10 atoms, 6×6×6 k-mesh, spin-polarised): 79 s (1 k-point for the optics, 40 empty bands) and 11 min (61 empty bands, k·p interpolation between the k-points) on 4 vCPUs (Intel Xeon).", "Together these used 5.5 vCPU-hours."]}}